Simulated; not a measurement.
{"formula": "InSbS", "space_group": "C2/m", "property": "point defect", "of": {"defect": "F on S's site"}, "method": {"name": "HSE06 supercell at one k-point, with the atoms held where r²SCAN+rVV10 left them after a search in PBEsol, and corrected for its size", "program": "VASP 6.6.1, with our DFT code for the band gap and the permittivities, and pydefect 0.10.1 for the correction", "known_error": "Twenty donors' levels were 0.13 eV from measured ones on average, but the eight deeper than 0.1 eV were 0.3 off and the worst 1.2."}, "notes": ["Charges from +1 to −3 were calculated, in a supercell of 48 atoms whose images lie 11.2 Å apart. There, at one mean-value k-point, away from Γ, VASP relaxed 20 defect structures with PBEsol, and then, with r²SCAN+rVV10, the best at each charge that the defect held. A relaxation stops, often at its first step in the second functional, once it is predicted to gain under 4 meV more in the first or 8 meV in the second, and that gain is counted. One that runs out of steps may have up to 50 meV left. The size correction (after Kumagai and Oba) uses a static permittivity of 7.8 to 12.8 by axis.", "Only the nearest neighbours are listed, so longer bonds may be left out.", "The remaining notes are on the crystal's structure and ground state.", "Without spin–orbit coupling, a narrow gap in r²SCAN+rVV10 of a compound of Sb, Te, Hg or Tl can be too wide as well as too narrow."], "caution": "The crystal's structure or ground state is in some doubt; see the notes after the results.", "structure": {"cell": {"a": 12.235, "b": 3.984, "c": 7.87, "beta": 112.81}, "sites": [["In", "4i", 0.176, 0, 0.1063], ["Sb", "4i", 0.1584, 0, 0.448], ["S", "4i", 0.3891, 0, 0.1122]], "relaxed_in": "r²SCAN+rVV10", "starting_structure": "a calculated one from the Alexandria database"}, "values": {"host_band_gap_eV": 1.41, "stable_charges": [1, -1], "further_charges_may_be_stable": true, "transition_levels": [{"charges": "+1/-1", "above_valence_band_eV": 0.98, "below_conduction_band_eV": 0.43}]}, "ground_state": {"method": "r²SCAN+rVV10", "program": "our DFT code", "energy_above_hull_meV_per_atom": 57, "magnetic_order": "none"}, "notes_on_the_results": {"notes": ["VASP then ran HSE06 on five of the defect's structures and on the perfect cell, with the atoms held. Those are the states that were stable in r²SCAN or might become so, and the hybrid hasn't tested any other charge. The valence-band top is the perfect cell's highest level, moved by r²SCAN's step from its k-point to the true top, and the gap of 1.4 eV is HSE06's by our DFT code. These values leave out spin–orbit coupling, which narrows the ground state's gap by 0.06 eV.", "As the Fermi level rises through the gap, the defect's charge goes from +1 to −1. (+1/−1) lies 0.98 eV above the valence-band top and 0.43 eV below the conduction-band bottom. It takes more than one electron at once, but there the charge 0 lies 0.09 eV higher, so near that a negative U isn't shown.", "Counting from the valence-band top, the study from r²SCAN+rVV10's energies, in the same gap, has (+1/−1) at 0.88 eV.", "At a charge of +1, it has 3 In at 2.30 to 2.32 Å, where S had 3 In at 2.55 to 2.59 Å, and lies 0.8 Å off the site. At a charge of −1, it has 2 In at 2.10 to 2.33 Å, where S had 3 In at 2.55 to 2.59 Å (of which 2 In are now 3.28 to 3.44 Å away), and lies 1.7 Å off the site.", "The remaining notes are on the crystal's structure and ground state.", "The crystal lies 57 meV per atom above another structure of this formula, one from our own calculations in space group Pnma."]}, "run_times": {"this_property": ["Our DFT code, r²SCAN single point, 2 runs (6 atoms): 3 s (60 k-points) and 10 s (240 k-points) on 4 vCPUs.", "Our DFT code, r²SCAN single point with band energies (6 atoms, 60 k-points, bands at 114 k-points): 4 s on 16 vCPUs (AMD EPYC).", "Our DFT code, r²SCAN single point with band energies, 4 runs (6 atoms): from 3 s (60 k-points, bands at 11 k-points) to 12 s (108 k-points, bands at 4 k-points) on 4 vCPUs, summing to 24 s.", "Our DFT code, HSE06 single point with band energies (6 atoms, 108 k-points, bands at 5 k-points): 82 s on 16 vCPUs (AMD EPYC).", "Our DFT code, r²SCAN DFPT Γ-point phonons, permittivity and Born charges with their ground state (6 atoms, 108 k-points, further k-points of its own for the field's response): 32 s on 16 vCPUs (AMD EPYC).", "pydefect, finite-size charge corrections, 25 runs: 2 to 4 s each on 4 vCPUs, summing to 61 s.", "Its runs, timed or not, include those on the perfect crystal, and the semilocal search for the defect's structures."]}}